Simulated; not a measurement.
{"property": "capture of carriers at a defect's level", "host": "silicon", "formula": "Si", "space_group": "Fd-3m", "defect": "an interstitial Y", "symbol": "Y_i", "level": "(+3/+2)", "series": ["Capture at the levels of Y_i in silicon", "Capture at the (+3/+2) level of Y_i in silicon, alone and with a neighbouring defect", "Capture at the (+3/+2) level of interstitials in silicon", "Capture at the (+3/+2) level of interstitial Y, in several hosts"], "method": "Every value is calculated by DFT, and not measured, in our plane-wave PAW DFT code. Each is under its method's name: the screened hybrid HSE06; DD-r²SCAN, which is r²SCAN with a share of 1/ε∞ = 0.089 of unscreened exact exchange; the middle-range hybrid HISS; or plain r²SCAN, whose gap is too narrow. The cell has 216 sites, on r²SCAN's lattice, with a shifted 2×2×2 k-mesh and smooth cutoffs centred on 300 eV (HSE06, DD-r²SCAN, HISS and r²SCAN). Each charge's start came from a search of many sites, shapes and spins in r²SCAN and HSE06. HSE06 relaxed those starts. To find two states that a downhill path joins, one charge's structure is then given the other charge and relaxed. Each method relaxed both states at those spins, and followed each along the line through the minima, with closed shells kept unpolarised. Lower electronic states were searched for at both minima's structures, and not at the other points. The points take a looser SCF tolerance than the default, which moved a test's energy by under 0.2 meV. Where the carrier leaves its orbital on the defect, the difference of the two curves is extended as a straight line. Levels have Kumagai and Oba's correction (Phys. Rev. B 89, 195205), and count from that method's own band edges. Cross-sections follow Alkauskas, Yan and Van de Walle (Phys. Rev. B 90, 075202), on each method's anharmonic curves. All take HSE06's electron–phonon coupling with the bands within 26 meV of the edge, uncorrected for the cell's charge, and a point charge's Sommerfeld factor at HSE06's harmonic mean mass. That analysis is by our own code. There is no spin–orbit coupling, dispersion term, vibrational entropy or narrowing of the gap by vibrations.", "lab_check": {"result": "This kind missed most of the marks that were set before it was compared with measurements. Only its levels passed. The figures are HSE06's, mostly for Si, Ge and GaN, and no gate oxide or silicon nitride was checked.", "levels": "Passed in HSE06 and DD-r²SCAN, and missed in the other two. 55 of 57 were found, and missed by 0.13 eV on average (10% of the gap), and by up to 0.67. DD-r²SCAN's missed by 0.13, HISS's by 0.18 and r²SCAN's by 0.28. Differences within a host missed by 0.14 eV, which is 90% of their mean size, though those over 0.2 eV had the right sign in 93% of pairs. The only three in oxides (Ga₂O₃ and ZnO) were all about 0.4 eV too shallow (34 to 71% of their depth). HSE06's gaps of GaN and AlN are 8% too narrow, and the other hybrids' 5 to 16% too wide. Oxides' gaps may be further off.", "relaxation_energies": "Missed. 20 were too large by 0.17 eV on average (53% of the measured mean), as an offset and not a factor, and the other hybrids' were larger still. In GaN about 0.07 eV of that comes from how the measured ones are defined. Changes within a host were good to 28%, and those over 0.1 eV had the right sign in 96% of pairs. Ten phonon energies were 37% too low, largely as they leave out the ions beyond the cell.", "light": "Missed. All 16 energies were too low, by 0.45 eV on average (17%; DD-r²SCAN's missed by 12% and HISS's by 11%) and by up to 1.3 in ZnO, though changes over 0.2 eV within a host all had the right sign. Ten widths in GaN were within 11% on average, but their order was unreliable.", "cross_sections": "Missed badly. 30 of 44 got a value. The 16 that release under three times their relaxation energy were off by a median factor of 10, and by up to 10⁵. The other 14 were off by a median factor of about 6,000, and by up to 10¹⁰ or more, nearly all too low, as were all 7 at attractive centres.", "barriers": "Missed. The cross-sections' own had a value for only 11, which missed by 0.02 eV on average, or as much as their size. Of the 16 classical barriers on the curves, 8 were under 0.1 eV, and the rest were 0.12 to 2.3 eV. So a high barrier or a small cross-section here doesn't show that the real capture is slow."}, "known_error": "A random sample, of 69 levels of 25 defects, was repeated in HSE06 in a cell about twice as large, at one k-point. In gaps over 2 eV the levels moved by 0.3% of the gap on average, the relaxation energies by 1.5% of their mean and the barriers by 5% of theirs. In narrower gaps those were 1.3%, 7% and 27%, the last mostly in a few cases. Cross-sections typically moved under twofold, but at worst by over 10⁵ (in Ge). By the later, fuller set of those repeats, about one in nine distances between the minima, and one in seven Huang–Rhys factors, moved by 10% or more. Searching 26 crossings in all coordinates changed their barriers by about 20% of their mean, and lowered 5 by over 0.1 eV. In a small cell, VASP's HSE06 repeated 172 sums of the two relaxation energies to 0.3% of their mean in the wider gaps, and to 0.5% in the narrower. In one more it ended in another electronic state, and was 55% higher. A barrier that rests on an extended curve is rough. Searching 47 defects again, with three times the random moves, found a state that was over 0.1 eV lower at 5 of their 154 stable charges (3%), all in oxides.", "definitions": "Q is the mass-weighted distance along the straight line from the higher charge's minimum (x = 0) to the lower's (x = 1). A charge's relaxation energy is its energy at the other's structure above its own minimum. Its phonon energy is from the cell's curvature along Q about that minimum, and its Huang–Rhys factor counts the phonons in its relaxation. A barrier on the curves is the least classical energy at which the two states meet, with the carrier at its band's edge. Tunnelling or a crossing off the line can make a real activation energy far lower, and a repulsive centre's field adds to it. Marcus's is (released − λ)²/4λ, for the mean relaxation energy λ, where the two are within twofold. A capture is inverted if it releases more than the final charge's relaxation energy. Light's energies are vertical ones, between the level and that band's edge. They're given where they lie in the gap and both charges keep the carrier on the defect, and don't show that it glows. A width is at half height, for a Gaussian. It takes one vibration along the line for all those in the cell, and so is narrower than they would give wherever soft and stiff ones both take part. A cross-section is for direct capture by many phonons alone, into one final structure, and is the coefficient over √(3kT/m), with the density-of-states mass. It leaves out capture through excited or hydrogen-like states, other vibrations, Auger capture and light, so a real one can be far larger. The carrier is taken to be in its band, though many oxides trap holes by themselves. A host's atom between the sites, with an empty site beside it, has sometimes just swung aside by about 1 Å, with its bonds whole. A small v is a vacancy.", "band_gap_eV": {"HSE06": 1.14, "DD-r²SCAN": 1.15, "HISS": 1.42, "r²SCAN": 0.77}, "level_above_valence_band_eV": {"HSE06": 0.26, "DD-r²SCAN": 0.21, "HISS": 0.46, "r²SCAN": 0.0}, "distance_between_the_minima_u½Å": {"HSE06": 0.79, "DD-r²SCAN": 0.8, "HISS": 0.79, "r²SCAN": 0.76}, "longest_move_of_an_atom_Å": {"HSE06": 0.04, "DD-r²SCAN": 0.04, "HISS": 0.04, "r²SCAN": 0.04}, "states": [{"charge": 3, "net_spin_μB": 0, "structure_in_HSE06": "One Y lies between the sites, with 10 Si at 2.60 to 2.85 Å.", "relaxation_energy_eV": {"HSE06": 0.07, "DD-r²SCAN": 0.07, "HISS": 0.08, "r²SCAN": 0.06}, "phonon_energy_meV": {"HSE06": 30, "DD-r²SCAN": 30, "HISS": 31, "r²SCAN": 30}, "Huang_Rhys_factor": {"HSE06": 2.3, "DD-r²SCAN": 2.4, "HISS": 2.4, "r²SCAN": 2.1}}, {"charge": 2, "net_spin_μB": 1, "structure_in_HSE06": "One Y lies between the sites, with 10 Si at 2.55 to 2.87 Å.", "relaxation_energy_eV": {"HSE06": 0.06, "DD-r²SCAN": 0.07, "HISS": 0.07, "r²SCAN": 0.06}, "phonon_energy_meV": {"HSE06": 30, "DD-r²SCAN": 30, "HISS": 31, "r²SCAN": 29}, "Huang_Rhys_factor": {"HSE06": 2.2, "DD-r²SCAN": 2.2, "HISS": 2.3, "r²SCAN": 2.0}}], "electron_capture": {"reaction": "Y_i(+3) + e⁻ → Y_i(+2)", "centre": "attractive", "energy_released_eV": {"HSE06": 0.88, "DD-r²SCAN": 0.94, "HISS": 0.96, "r²SCAN": 0.77}, "barrier_rests_on_an_extended_curve_in": "HSE06, DD-r²SCAN, HISS and r²SCAN", "barrier_on_the_curves_eV": {"HSE06": 2.45, "DD-r²SCAN": "over 2.5", "HISS": "over 2.5", "r²SCAN": 2.18}, "Marcus's_barrier_eV": {"HSE06": 2.46, "DD-r²SCAN": "over 2.5", "HISS": "over 2.5", "r²SCAN": 2.12}, "emitted_light_eV": {"HSE06": 0.82, "DD-r²SCAN": 0.87, "HISS": 0.89, "r²SCAN": 0.71}, "its_width_at_0_K_eV": {"HSE06": 0.1, "DD-r²SCAN": 0.1, "HISS": 0.11, "r²SCAN": 0.09}, "absorbed_light_that_frees_the_carrier_eV": {"HSE06": 0.95, "DD-r²SCAN": 1.01, "HISS": 1.04}, "doubts_on_the_cross_section": "In HSE06 the capture releases over three times its relaxation energy, where one vibration gives far too little, and other routes usually take over. An attractive centre often captures much faster through its hydrogen-like states.", "direct_multiphonon_cross_section_at_300_K_cm²": {"HSE06": "under 1e-24", "DD-r²SCAN": "under 1e-24", "HISS": "under 1e-24", "r²SCAN": "under 1e-24"}, "in_HSE06": {"coupling_eV_per_u½Å": 0.049, "coupling_taken_at": "Y_i(+2)", "Sommerfeld_factor_at_300_K": 22.0}}, "hole_capture": {"reaction": "Y_i(+2) + h⁺ → Y_i(+3)", "centre": "repulsive", "energy_released_eV": {"HSE06": 0.26, "DD-r²SCAN": 0.21, "HISS": 0.46, "r²SCAN": 0.0}, "barrier_on_the_curves_eV": {"HSE06": 0.11, "DD-r²SCAN": 0.06, "HISS": 0.43, "r²SCAN": 0.01}, "Marcus's_barrier_eV": {"HSE06": 0.13, "DD-r²SCAN": 0.07, "HISS": 0.5, "r²SCAN": 0.01}, "emitted_light_eV": {"HSE06": 0.19, "DD-r²SCAN": 0.14, "HISS": 0.38}, "its_width_at_0_K_eV": {"HSE06": 0.11, "HISS": 0.12}, "absorbed_light_that_frees_the_carrier_eV": {"HSE06": 0.32, "DD-r²SCAN": 0.27, "HISS": 0.53, "r²SCAN": 0.06}, "doubts_on_the_cross_section": "In HSE06 the capture releases over three times its relaxation energy, where one vibration gives far too little, and other routes usually take over.", "direct_multiphonon_cross_section_at_300_K_cm²": {"HSE06": 8e-20, "DD-r²SCAN": 1.8e-19, "HISS": 3.1e-22}, "its_range_among_the_hybrids_in_decades": 2.8, "in_HSE06": {"coupling_eV_per_u½Å": 0.0081, "coupling_taken_at": "Y_i(+2)", "Sommerfeld_factor_at_300_K": 0.0025, "coefficient_at_300_K_cm³_per_s": 1.2e-12, "cross_section_cm²": {"150 K": 5.4e-21, "450 K": 3.3e-19}, "its_activation_energy_near_300_K_eV": 0.1}}, "agreement_between_methods": {"the_level_lies": {"in the gap's lower half": "HSE06, DD-r²SCAN, HISS and r²SCAN"}, "the_lower_barrier_on_the_curves_is": {"the hole's": "HSE06, DD-r²SCAN, HISS and r²SCAN"}, "the_electron's_capture_is": {"inverted": "HSE06, DD-r²SCAN, HISS and r²SCAN"}, "the_hole's_capture_is": {"inverted": "HSE06, DD-r²SCAN and HISS", "not inverted": "r²SCAN"}, "range_of_λ_among_the_hybrids_as_percent_of_its_mean": 8}, "atoms_in_HSE06": {"orbital_that_takes_the_carrier": "By Löwdin's projections at x = 0.5 and one k-point, which can make like atoms differ, it has 28% on Y1 (mostly d), 9% on Si6 (mostly p), 9% on Si7 (mostly p) and 9% on Si5 (mostly p), and 7% on the half of the atoms that is furthest from the defect.", "bonds_and_near_distances_that_change_most_Å_from_+3_to_+2": ["Si6–Si3 2.517 → 2.467", "Si5–Si2 2.517 → 2.467", "Si7–Si4 2.517 → 2.467", "Si1–Y1 2.600 → 2.550", "Si8–Y1 2.854 → 2.828", "Si9–Y1 2.854 → 2.828"], "columns": "atom | place at x = 0, in Å from the defect's middle | move to x = 1, in Å | moments at x = 0 and 1, in μB", "nearest_atoms": ["Y1 | 0.00 0.00 0.00 | 0.01 0.01 -0.01 | 0.00 0.21", "Si1 | 1.50 1.50 -1.50 | -0.02 -0.02 0.02 | 0.00 0.04", "Si2 | 1.50 -1.50 1.50 | 0.03 0.02 -0.02 | 0.00 0.04", "Si3 | -1.50 1.50 1.50 | 0.02 0.03 -0.02 | 0.00 0.04", "Si4 | -1.50 -1.50 -1.50 | 0.02 0.02 -0.03 | 0.00 0.04", "Si5 | 2.85 0.00 0.00 | 0.02 -0.02 0.02 | 0.00 0.07", "Si6 | 0.00 2.85 0.00 | -0.02 0.02 0.02 | 0.00 0.07", "Si7 | 0.00 0.00 -2.85 | -0.02 -0.02 -0.02 | 0.00 0.07", "Si8 | -2.85 0.00 0.00 | 0.04 -0.01 0.01 | 0.00 0.03", "Si9 | 0.00 0.00 2.85 | -0.01 -0.01 -0.04 | 0.00 0.03", "Si10 | 0.00 -2.85 0.00 | -0.01 0.04 0.01 | 0.00 0.03"]}, "curves_in_HSE06": {"columns": "x | Q in u½Å | the cell's energy in eV above its own minimum, of Y_i(+3) | of Y_i(+2). Brackets mark a point that the curve leaves out, as one charge's electrons are changing their state there or before it, and a dash one that wasn't obtained.", "points": ["-6.58 | -5.22 | 2.584 | –", "-4.74 | -3.75 | 1.386 | –", "-3.03 | -2.40 | 0.587 | –", "-1.43 | -1.13 | 0.134 | (0.159)", "0.00 | 0.00 | 0.000 | 0.065", "0.25 | 0.20 | 0.004 | 0.037", "0.50 | 0.40 | 0.017 | 0.017", "0.75 | 0.59 | 0.039 | 0.004", "1.00 | 0.79 | 0.070 | 0.000", "2.45 | 1.94 | 0.433 | 0.149", "3.88 | 3.08 | 1.124 | 0.619", "5.26 | 4.17 | 2.138 | 1.419", "6.66 | 5.28 | 3.535 | 2.621"]}, "host_crystal": {"primitive_cell_Å": ["0.0000 2.7221 -2.7221", "-2.7221 -2.7221 0.0000", "0.0000 2.7221 2.7221"], "supercell_matrix": [[-3, -6, -3], [-3, 0, 3], [-3, 0, -3]], "nearest_image_Å": 16.3, "means_over_directions_in_HSE06": {"optical_permittivity": 11.22, "static_permittivity": 11.2}, "masses_of_one_band_and_valley_in_HSE06": {"electron": {"density_of_states": 0.32, "harmonic_mean": 0.26}, "hole": {"density_of_states": 0.57, "harmonic_mean": 0.22}}}, "run_times": ["HSE06 relaxation and search for lower electronic states in our DFT code, 3 runs (217 atoms): 25 to 38 s each on one H200.", "HSE06 in our DFT code: both charges' relaxations, the points of both curves, and the searches for lower electronic states (217 atoms): 254 s on one H200.", "HSE06 relaxation of the perfect supercell, and band edges in the primitive cell, in our DFT code (216 atoms): 23 s on one H200.", "HSE06 electron–phonon couplings with the band edges in our DFT code (217 atoms): 204 s on one H200.", "DD-r²SCAN in our DFT code: both charges' relaxations, the points of both curves, and the searches for lower electronic states (217 atoms): 322 s on one H200.", "DD-r²SCAN relaxation of the perfect supercell, and band edges in the primitive cell, in our DFT code (216 atoms): 19 s on one H200.", "HISS in our DFT code: both charges' relaxations, the points of both curves, and the searches for lower electronic states (217 atoms): 336 s on one H200.", "HISS relaxation of the perfect supercell, and band edges in the primitive cell, in our DFT code (216 atoms): 29 s on one H100.", "r²SCAN in our DFT code: both charges' relaxations, the points of both curves, and the searches for lower electronic states (217 atoms): 1,538 s on 32 vCPUs (AMD EPYC).", "r²SCAN relaxation of the perfect supercell, and band edges in the primitive cell, in our DFT code (216 atoms): 36 s on 32 vCPUs (AMD EPYC)."]}